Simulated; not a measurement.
{"formula": "Th6Mg23", "space_group": "Fm-3m", "property": "surface energy and work function", "of": {"face": "(1 0 0)", "terminations": ["4 Mg, with 4 Mg at 0.73 Å and Th at 0.94 Å beneath it as cut", "Th4Mg3, with 4 Mg at 1.71 Å beneath it as cut"]}, "method": {"name": "r²SCAN on a slab", "program": "dft", "known_error": "In our r²SCAN tests, work functions were 0.2 eV too low on average and up to 0.7 (37 faces of 16 crystals), and five elements' mean surface energies within 21% of measurement; compounds' are untested."}, "notes": ["The surface stress is rough: in our test on one face of a metal, it went from 0.8 to 1.9 N/m with the mesh and the thickness.", "The cut breaks 19.6 Th–Mg (3.46 to 3.69 Å), 15.7 Mg–Mg (2.92 to 3.43 Å) and 3.9 Th–Th (3.75 Å) bonds per nm², for the two new faces together.", "The slab's two sides differ, so its energy and stress are their means, and any pair of numbers is in the order of the terminations.", "The slab is bare and stoichiometric. A learned potential (PET-OMat) chose its cut and starting positions, from which r²SCAN relaxed it, with its middle held. A reconstruction may have been missed, and no other thickness was tried.", "The values leave out spin–orbit coupling."], "values": {"mean_surface_energy_J_per_m2": 0.99, "work_function_eV": [3.46, 3.38], "mean_tensile_surface_stress_averaged_over_directions_N_per_m": 0.8, "outer_atoms_move_out_from_slab_middle_A": [{"Mg": -0.21}, {"Th": -0.2, "Mg": 0.22}]}, "structure": {"cell": {"a": 14.291}, "sites": [["Th", "24e", 0.3142, 0, 0], ["Mg", "4a", 0, 0, 0], ["Mg", "24d", 0, 0.25, 0.25], ["Mg", "32f", 0.1199, 0.1199, 0.1199], ["Mg", "32f", 0.3292, 0.3292, 0.3292]], "relaxed_in": "r²SCAN", "starting_structure": "a calculated one from the Materials Project", "slab": {"atoms": 58, "thickness_A": 14.3, "surface_cell": {"a": 10.11, "b": 10.11, "gamma": 90.0}}}, "ground_state": {"method": "r²SCAN", "program": "dft", "energy_above_hull_meV_per_atom": 0, "magnetic_order": "none"}, "notes_on_the_results": {"notes": ["Another cut of this face gives 0.95 J/m²."]}, "run_times": {"this_property": ["The learned potential PET-OMat, first guess at the structure, which DFT may not use (29 atoms): 11 s on 4 vCPUs (AMD EPYC).", "The learned potential PET-OMat, screening and relaxations of candidate slabs, 4 runs: from 1.8 min (at most 112 atoms, 1 face) to 6.0 min (at most 192 atoms, 3 faces) on 16 vCPUs (AMD EPYC), summing to 12 min.", "r²SCAN relaxation in a fixed cell, 7 runs (cell with vacuum): from 46 s (58 atoms, 16 k-points, 6 steps) to 5.8 min (87 atoms, 12 k-points, 6 steps) on 16 vCPUs, summing to 22 min.", "r²SCAN single point, 10 runs: from 41 s to 2.2 min (both of those: 58 atoms, 36 k-points, cell with vacuum) on 16 vCPUs, summing to 13 min.", "Together these used 13 vCPU-hours.", "These runs were for 7 cuts of its faces together."]}}